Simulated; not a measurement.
{"formula": "Ti3Mn2Au", "space_group": "P4/mmm", "property": "plasma frequency and Fermi velocity", "method": {"name": "r²SCAN", "program": "The DFT code and BoltzTraP2 26.3.1", "known_error": "In our tests on 28 metals, its plasma frequencies missed the measured ones by 13% in the median and were mostly too high, most of all in the magnets Fe and FeSn, at 1.7 and 2.6 times the measured."}, "notes": ["BoltzTraP2 interpolated the bands from 1932 irreducible k-points. The sums over the Fermi surface are at 300 K, without spin–orbit coupling. The plasma frequency is Drude's, unscreened. All electrons are taken to have one mean free path λ, which isn't calculated. Correlations that make electrons heavier are left out.", "These are the figures of the magnetic order that is given, and can change much with that order.", "The remaining notes are on the crystal's structure and ground state.", "r²SCAN can give a metal moments that are too large, or that the real one lacks, and can choose the wrong order."], "values": {"plasma_frequency_eV": 3.9, "rms_fermi_velocity_1e5_m_per_s": 3.35, "resistivity_times_mean_free_path_1e-16_ohm_m2": 11.8, "lowest_plasma_frequency_eV": 1.77, "highest_plasma_frequency_eV": 4.61, "resistivity_times_mean_free_path_along_best_axis_1e-16_ohm_m2": 8.64, "resistivity_times_mean_free_path_along_worst_axis_1e-16_ohm_m2": 44.4}, "structure": {"cell": {"a": 3.036, "c": 10.021}, "sites": [["Ti", "1a", 0, 0, 0], ["Ti", "2g", 0, 0, 0.313], ["Mn", "2h", 0.5, 0.5, 0.1548], ["Au", "1d", 0.5, 0.5, 0.5]], "relaxed_in": "r²SCAN", "starting_structure": "a calculated one from the Open Quantum Materials Database"}, "ground_state": {"method": "r²SCAN", "program": "dft", "energy_above_hull_meV_per_atom": 42, "magnetic_order": "antiferromagnetic"}, "notes_on_the_results": {"notes": ["The plasma frequency is 4.61 eV in the ab plane and 1.77 along c, with a root mean square of 3.90. On their own k-mesh, these sums have 0.80 states per eV and atom at the Fermi level.", "The resistivity times λ is 8.64 × 10⁻¹⁶ Ω m² in the ab plane and 44.4 along c, with a harmonic mean of 11.8."]}, "run_times": {"this_property": ["r²SCAN single point with band energies, 13 runs (12 atoms, 512 k-points, spin-polarised): from 30 s (bands at 135 k-points) to 88 s (bands at 483 k-points) on 16 vCPUs (AMD EPYC), summing to 10 min.", "BoltzTraP2, band interpolation and Boltzmann transport, 5 runs (12 atoms, 22 bands): from 6 s (63 irreducible k-points) to 32 s (1,932 irreducible k-points) on 4 vCPUs (AMD EPYC), summing to 63 s.", "Together these used 2.8 vCPU-hours."]}}